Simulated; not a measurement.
{"material": "amorphous Ge₂₄As₇Se₄₀Te₂₉", "family": "infrared chalcogenide glasses", "design": {"base": "Se", "second": "Ge", "second_percent": 24, "third": "As", "third_percent": 7, "fourth": "Te", "fourth_percent": 29}, "nominal_atomic_percent": {"As": 7.0, "Ge": 24.0, "Se": 40.0, "Te": 29.0}, "method": "One cell of this glass, which learned potentials quenched from the melt and DFT then relaxed. One cell's values scatter about the glass's. The melts were cooled under a load, which was chosen to bring six trial glasses near their measured densities. So fast a quench leaves more disorder than a real glass has, and the composition may really crystallise or unmix. VASP then calculated the cells in r²SCAN+rVV10 at one k-point, without spin. A cell counts as relaxed if no force is over 0.15 eV/Å. A learned potential proposes how the ions follow a strain or a field, and directions in which it slides are pinned. That can leave one cell's modulus a fifth too high. The moduli are Voigt's averages, an upper bound. Neighbours are counted within 0.4 Å of the sum of their covalent radii but not across four-membered rings, and their means are over the atoms. The mean bond length averages each kind of bond's median. The formation energy is from the elements' crystals and molecules, whose runs had their own cutoff and k-meshes, with no correction. The electrons' responses are plain r²SCAN's. The spectrum is of independent electrons on a finer mesh, with the empty bands raised by HSE06's shift. Tauc's line is fitted where α is 100,000 to 400,000 per cm. The index is at 1550 nm, from that spectrum alone. The index leaves out the defects' absorption, below the Tauc gap or under 0.25 eV in r²SCAN. A nearly gapless cell's index can be a fifth from the others'.", "check_against_measurements": {"summary": "Against measurements on chalcogenide films and glasses, this method's mean error, and its root-mean-square error in a change, were: density 3% low and 4% (32 cases, and 1 with no value); Young's modulus 14% low and 20% (32 cases); index 7% high and 11% (18 cases); dielectric constant κ 4% high and 24% (8 cases, and 2 with no value); Tauc gap 22% low and 29% (27 cases). Over amorphous materials of all sorts, they were 1% high and 2% for 50 bond lengths, and 1% high and 13% for 53 coordination numbers. Between like materials the Tauc gap did no better than predicting no change. There were too few cases to judge dielectric constant κ. No formation energy or thermal conductivity was compared.", "properties": {"density": {"bar": "met", "least_change_taken_as_resolved": "10%"}, "Young's modulus": {"bar": "missed, with an error in a change of 20%, against a bar of 13% and 44% for predicting no change", "least_change_taken_as_resolved": "22%"}, "refractive index": {"bar": "missed, with an error in a change of 11%, against a bar of 3.5% and 22% for predicting no change", "least_change_taken_as_resolved": "13%"}, "mean bond length": {"bar": "missed, with an error in a change of 2.7% among films, against a bar of 2% and 22% for predicting no change", "least_change_taken_as_resolved": "4%"}, "mean coordination number": {"bar": "missed, with an error in a change of 13% (15% among films), against a bar of 10% and 69% for predicting no change", "least_change_taken_as_resolved": "17%"}}, "failed": {"Tauc gap, between like materials": "an error in a change of 29%, against a bar of 9% and 24% for predicting no change"}}, "atoms_in_the_cell": {"As": 8, "Ge": 24, "Se": 40, "Te": 29}, "density_g_per_cm3": 4.754, "youngs_modulus_gpa": 16.115, "mean_coordination": 2.554, "mean_bond_length_angstrom": 2.497, "formation_energy_ev_per_atom": -0.074, "bulk_modulus_gpa": 13.535, "shear_modulus_gpa": 6.191, "failures": [], "structure_from_the_learned_potential": {"cubic_cell_side_angstrom": 14.769, "positions_angstrom": {"As": [[4.256, 14.048, 14.737], [7.677, 5.321, 11.821], [13.148, 10.083, 0.781], [14.742, 2.263, 8.579], [10.757, 12.972, 8.885], [6.914, 1.441, 5.257], [1.016, 6.939, 2.116], [4.524, 7.764, 1.665]], "Ge": [[6.333, 10.736, 2.367], [13.273, 2.523, 0.532], [4.132, 4.461, 11.995], [9.502, 8.208, 11.625], [2.424, 7.79, 11.068], [0.343, 10.57, 6.355], [3.825, 1.762, 9.565], [11.513, 11.203, 11.305], [0.553, 5.026, 13.48], [9.159, 7.075, 8.591], [9.525, 3.585, 9.299], [14.23, 13.375, 10.445], [6.31, 9.552, 5.179], [11.548, 5.47, 6.051], [10.718, 2.627, 2.945], [3.42, 8.768, 7.255], [4.587, 1.2, 2.54], [13.178, 11.469, 3.613], [0.093, 14.523, 13.938], [7.625, 11.84, 13.426], [5.69, 14.493, 11.019], [7.74, 12.889, 4.943], [1.978, 11.016, 9.443], [11.073, 1.888, 6.908]], "Se": [[0.609, 1.498, 0.692], [0.187, 10.573, 2.317], [7.933, 5.006, 8.305], [10.635, 9.807, 12.993], [7.937, 12.473, 2.595], [12.912, 10.141, 5.581], [1.875, 8.905, 5.406], [5.536, 0.359, 8.728], [2.135, 1.474, 7.88], [3.842, 10.97, 7.968], [12.96, 3.457, 2.703], [4.665, 3.987, 9.733], [1.975, 3.49, 12.32], [9.615, 3.876, 11.663], [11.359, 10.887, 2.204], [7.488, 8.783, 3.264], [13.034, 13.674, 8.407], [0.017, 10.007, 8.631], [2.681, 7.083, 8.768], [2.608, 10.09, 11.523], [1.745, 13.292, 9.806], [1.358, 4.877, 0.955], [10.469, 13.314, 11.269], [13.139, 4.045, 13.45], [6.854, 1.778, 2.878], [7.719, 11.004, 6.421], [0.511, 4.628, 8.851], [3.955, 1.726, 0.325], [5.759, 14.104, 5.463], [11.667, 4.055, 8.279], [3.632, 0.777, 11.737], [12.876, 13.484, 0.043], [11.114, 10.567, 9.074], [4.141, 13.661, 2.327], [9.244, 1.381, 8.57], [5.517, 7.819, 6.587], [3.192, 2.098, 4.273], [4.618, 10.756, 4.045], [8.594, 6.88, 13.388], [13.826, 11.425, 11.778]], "Te": [[4.44, 6.961, 12.435], [1.902, 12.748, 14.023], [7.751, 0.893, 12.07], [13.972, 2.38, 6.027], [7.518, 14.404, 14.484], [9.985, 7.67, 6.214], [0.058, 7.184, 12.121], [12.864, 7.362, 0.889], [10.035, 14.01, 5.503], [8.68, 5.963, 2.176], [3.445, 6.335, 3.589], [5.417, 10.784, 14.738], [7.632, 8.759, 9.866], [13.764, 13.913, 4.364], [6.209, 3.802, 13.574], [1.271, 12.88, 5.571], [14.109, 0.859, 11.696], [9.459, 3.649, 0.884], [11.141, 7.032, 3.04], [5.077, 5.185, 1.295], [9.665, 3.517, 5.147], [11.397, 0.768, 14.59], [10.667, 0.0, 2.825], [4.944, 3.103, 5.826], [14.008, 6.859, 5.751], [11.264, 7.048, 10.131], [0.98, 4.902, 6.35], [2.304, 8.56, 0.487], [5.917, 11.973, 11.321]]}}, "structure_relaxed_by_dft": {"cubic_cell_side_angstrom": 14.758, "positions_angstrom": {"As": [[4.112, 13.894, 14.679], [7.492, 5.235, 11.693], [13.414, 10.478, 0.766], [0.315, 2.027, 8.471], [10.779, 12.582, 8.651], [7.047, 1.246, 5.128], [0.828, 7.108, 2.113], [4.387, 7.944, 1.843]], "Ge": [[6.352, 10.616, 2.349], [13.148, 2.634, 0.563], [3.998, 4.569, 12.076], [9.465, 8.049, 11.684], [2.368, 7.934, 11.111], [0.318, 10.624, 6.373], [4.058, 2.015, 9.535], [11.502, 11.015, 11.242], [0.446, 5.111, 13.52], [9.132, 6.951, 8.558], [9.407, 3.419, 9.119], [14.129, 13.376, 10.371], [6.234, 9.434, 5.171], [11.596, 5.348, 5.99], [10.549, 2.585, 2.991], [3.334, 8.863, 7.225], [4.616, 1.032, 2.481], [13.198, 11.651, 3.701], [14.67, 14.636, 13.829], [7.37, 11.159, 12.74], [5.979, 0.04, 11.073], [7.679, 12.71, 5.01], [2.042, 11.184, 9.435], [11.091, 1.831, 6.736]], "Se": [[0.473, 1.55, 0.651], [0.315, 10.8, 2.512], [7.823, 4.917, 8.199], [10.67, 9.658, 13.01], [7.954, 12.312, 2.669], [12.844, 10.324, 5.644], [1.782, 8.908, 5.421], [6.104, 1.036, 8.888], [2.574, 1.628, 7.719], [3.845, 11.068, 7.888], [12.833, 3.341, 2.813], [4.428, 4.345, 9.762], [1.926, 3.486, 12.565], [9.32, 3.619, 11.488], [11.502, 11.032, 2.137], [7.353, 8.578, 3.255], [12.996, 13.529, 8.286], [0.106, 10.093, 8.692], [2.751, 7.182, 8.852], [2.699, 10.221, 11.512], [1.685, 13.458, 9.829], [1.13, 4.997, 1.043], [10.319, 13.04, 10.983], [13.007, 4.189, 13.479], [6.933, 1.413, 2.707], [7.668, 10.817, 6.469], [0.509, 4.258, 9.416], [3.943, 1.575, 0.271], [5.729, 13.969, 5.508], [11.576, 3.983, 8.219], [3.809, 0.973, 11.651], [12.653, 13.6, 14.592], [11.255, 10.198, 9.039], [3.957, 13.515, 2.297], [9.35, 1.188, 8.412], [5.382, 7.773, 6.638], [3.36, 2.084, 4.216], [4.602, 10.709, 4.007], [8.45, 6.689, 13.371], [13.794, 11.453, 11.778]], "Te": [[4.31, 7.063, 12.547], [1.745, 12.857, 13.833], [8.075, 0.686, 12.471], [14.371, 2.87, 6.023], [7.853, 13.363, 14.231], [9.979, 7.571, 6.216], [0.002, 7.261, 12.084], [13.127, 7.786, 0.617], [10.027, 13.855, 5.423], [9.522, 6.241, 2.27], [3.288, 6.263, 3.578], [5.359, 10.499, 14.726], [7.646, 8.669, 9.907], [13.765, 14.083, 4.431], [6.091, 3.798, 13.465], [1.3, 12.882, 5.454], [13.931, 0.939, 11.539], [9.528, 3.797, 0.912], [12.005, 6.976, 3.044], [4.83, 5.348, 1.371], [9.436, 3.437, 5.147], [11.244, 0.999, 14.527], [10.567, 14.713, 2.771], [5.259, 3.139, 5.56], [13.486, 7.069, 7.034], [11.179, 6.786, 10.207], [0.78, 5.299, 7.067], [2.214, 8.68, 0.55], [5.688, 12.26, 10.976]]}}, "run_times": ["melt and quench on a learned NEP in LAMMPS, and an anneal on PET-MAD-S 1.6, 6 runs (99 to 101 atoms): 641 to 1,375 s each on 4 vCPUs (AMD EPYC, Intel Xeon).", "r²SCAN+rVV10 relaxation in VASP, 6 runs (99 to 101 atoms): 597 to 2,177 s each on 16 vCPUs (AMD EPYC, Intel Xeon).", "r²SCAN response to a field in VASP, 4 runs (99 to 101 atoms): 1,538 to 4,645 s each on 16 vCPUs (AMD EPYC, Intel Xeon).", "r²SCAN+rVV10 force constants in VASP, 4 runs (99 to 101 atoms): 454 to 749 s each on 16 vCPUs (AMD EPYC).", "r²SCAN+rVV10 elastic constants in VASP, 6 runs (99 to 101 atoms): 666 to 1,276 s each on 16 vCPUs (AMD EPYC, Intel Xeon).", "HSE06 levels in VASP, 4 runs (99 to 101 atoms): 193 to 246 s each on 16 vCPUs (AMD EPYC).", "r²SCAN optical spectrum in VASP, 4 runs (99 to 101 atoms): 507 to 735 s each on 16 vCPUs (AMD EPYC)."]}